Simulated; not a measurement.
{"formula": "WS2", "space_group": "P6_3/mmc", "property": "a dopant's or impurity's charge states, levels and formation energy", "of": {"defect": "Cl on S's site"}, "series": ["Guests on S's site in WS2 (P6_3/mmc)", "Cl on S's site in different crystals"], "results": {"r²SCAN+rVV10": {"method": {"name": "r²SCAN+rVV10 supercell at one k-point, searched from several starting structures in PBEsol, corrected for its size, and set against HSE06's band edges, with the energies of the states that are stable or nearly so from a larger supercell of 114 atoms at four k-points", "program": "VASP 6.6.1 for the supercells and the alignment of the band edges, and our DFT code for the host's permittivities, gap in HSE06 and competing phases, with our own scripts for the search, the relaxations and the size correction", "known_error": "As it's run here, 16 levels of single donors were 0.12 eV from measured ones on average, or 39% of their mean depth. It gave no value for 4 more, which may be the harder ones. The tests of the method as it's run here weren't blind: the calculation, and our rules for which values count, were refined after results on those cases had been seen, though nothing was fitted to them. With earlier builds and no larger supercell, a blind test missed our pass mark on 20 donors, whose depths were 0.15 eV from measured ones on average (75% of the mean depth). Formation energies were checked only for 8 interstitial 3d metals in Si, and were 0.43 eV (16%) from measured ones on average, and mostly too low.", "formation_energies": "They are VASP's, all shifted by under 0.01 eV, which is our DFT code's difference from it on single points at a charge of +1, each with its own elements. That is because VASP's PAW files here are lighter."}, "values": {"host_band_gap_in_HSE06_eV": 1.58, "stable_charges": [1, 0, -1], "transition_levels": [{"charges": "+1/0", "above_valence_band_eV": 1.18, "below_conduction_band_eV": 0.41}, {"charges": "0/-1", "above_valence_band_eV": 1.51, "below_conduction_band_eV": 0.07}], "formation_energy_with_fermi_level_at_valence_band_top_eV": {"+1": 0.39, "0": 1.57, "-1": 3.08}, "formation_energy_with_fermi_level_in_mid_gap_eV": 1.18, "growth_for_these_energies": {"favours_the_defect": "most", "chemical_potentials_from_elements_at_0_K_eV": {"Cl": -1.42, "S": -1.37}, "in_equilibrium_with": ["solid WCl₂ from the Materials Project"]}, "unpaired_electrons": {"+1": 0, "0": 1, "-1": 0}, "capture_of_a_carrier": {"check_of_the_relaxation_energy": {"method": "r²SCAN+rVV10 in VASP, on its own structures, corrected for each cell's size", "in_the_first_supercell_at_one_k_point_eV": 0.33, "in_114_atoms_with_four_k_points_eV": 0.33}, "charge_before": 0, "captures": "hole", "zero_phonon_line_eV": 1.17, "relaxation_energy_eV": 0.33, "mean_phonon_energy_meV": 24, "huang_rhys_factor": 13.7, "classical_barrier_to_nonradiative_capture_eV": 0.55, "emission_peak_if_radiative_eV": 0.85, "emission_width_at_300_K_eV": 0.32}}, "bader_charges": {"method": "Bader's partition of r²SCAN+rVV10's density in our DFT code, on VASP's structures and spins, in units of e. They are usually much smaller than formal charges.", "by_the_cell's_charge": {"+1": {"guest": -0.52, "atom_that_it_replaces": -0.73, "nearest_neighbours": [{"element": "W", "count": 3, "mean_charge": 1.46, "in_the_perfect_crystal": 1.46}]}, "0": {"guest": -0.56, "atom_that_it_replaces": -0.73, "nearest_neighbours": [{"element": "W", "count": 3, "mean_charge": 1.42, "in_the_perfect_crystal": 1.46}]}, "−1": {"guest": -0.57, "atom_that_it_replaces": -0.73, "nearest_neighbours": [{"element": "W", "count": 2, "mean_charge": 1.4, "in_the_perfect_crystal": 1.46}, {"element": "S", "count": 2, "mean_charge": -0.74, "in_the_perfect_crystal": -0.73}]}}}, "second_code": {"method": "Our DFT code repeated the stable states in r²SCAN+rVV10 as single points on VASP's structures and spins, with its own PAW files and its own energies of the elements. It then searched each for a lower electronic state, with the spin free and the atoms held. The structures, the band edges, any change in a larger supercell and any hydrogen-like estimate are taken from the first calculation, so those aren't checked.", "levels_above_valence_band": {"(+1/0)": {"VASP_eV": 1.18, "dft_eV": 1.17, "difference_as_percent_of_the_gap": -0.6}, "(0/−1)": {"VASP_eV": 1.51, "dft_eV": 1.51, "difference_as_percent_of_the_gap": -0.4}}, "formation_energy_from_the_elements_in_mid_gap": {"VASP_eV": 1.13, "dft_eV": 1.13, "difference_as_percent": 0.1}, "search_by_charge": {"+1": "It found no state more than 0.05 eV lower.", "0": "It found no state more than 0.05 eV lower.", "−1": "It found no state more than 0.05 eV lower."}}, "g0w0": {"method": "Our DFT code ran G₀W₀ from r²SCAN, without spin–orbit coupling, on the host's own cell, with a k-mesh of 5×5×2, and on the defect's closed shells, with the supercell's 54 sites and one k-point. A closed shell's quasiparticle gives the level with the atoms held, and our own code corrects that for the cell's size, taking its charge as a point. It also adds the change that treating the layers as dielectric slabs makes to r²SCAN+rVV10's level in that cell. VASP's energy of the relaxation that follows is added where an electron leaves, and subtracted where one arrives. A level that takes several electrons at once is the mean of its steps. These levels weren't converged in the cell's size or checked against measurements, and a d or f level can depend strongly on the functional from which G₀W₀ starts.", "host's_gap_eV": 1.58, "levels": {"(+1/0)": {"r²SCAN+rVV10's_level_as_percent_of_HSE06's_gap": 74, "G₀W₀'s_level_above_its_valence_band_eV": 1.16, "as_percent_of_its_gap": 73, "steps": [{"from_charge": 1, "to_charge": 0, "G₀W₀'s_level_with_the_atoms_held_eV": 1.33, "r²SCAN+rVV10's_relaxation_energy_eV": 0.17}]}, "(0/−1)": {"r²SCAN+rVV10's_level_as_percent_of_HSE06's_gap": 96, "G₀W₀'s_level_above_its_valence_band_eV": 1.55, "as_percent_of_its_gap": 98, "steps": [{"from_charge": -1, "to_charge": 0, "G₀W₀'s_level_with_the_atoms_held_eV": 1.39, "r²SCAN+rVV10's_relaxation_energy_eV": 0.21, "change_in_a_larger_supercell_eV": -0.05}]}}}}, "HSE06": {"method": {"name": "HSE06 supercell at one k-point, with the atoms relaxed from where r²SCAN+rVV10 left them after a search in PBEsol, and corrected for its size, with r²SCAN+rVV10's changes of energy in a larger supercell of 114 atoms at four k-points", "program": "Our DFT code, after the semilocal runs in VASP 6.6.1, with our own scripts for the search, the relaxations and the size correction", "known_error": "As it's run here, 19 levels of single donors were 0.10 eV from measured ones on average, or 32% of their mean depth. It gave no value for 1 more, which may be the harder ones. The tests of the method as it's run here weren't blind: the calculation, and our rules for which values count, were refined after results on those cases had been seen, though nothing was fitted to them. With an earlier build of VASP, no larger supercell and the atoms held, a blind test missed our pass mark on 20 donors, whose depths were 0.13 eV from measured ones on average (59% of the mean depth)."}, "values": {"host_band_gap_eV": 1.59, "stable_charges": [1, 0, -1], "transition_levels": [{"charges": "+1/0", "above_valence_band_eV": 1.09, "below_conduction_band_eV": 0.5}, {"charges": "0/-1", "above_valence_band_eV": 1.48, "below_conduction_band_eV": 0.11}], "capture_of_a_carrier": {"check_of_the_relaxation_energy": {"method": "r²SCAN+rVV10 in VASP, on its own structures, corrected for each cell's size", "in_the_first_supercell_at_one_k_point_eV": 0.33, "in_114_atoms_with_four_k_points_eV": 0.33}, "charge_before": 0, "captures": "hole", "zero_phonon_line_eV": 1.09, "relaxation_energy_eV": 0.41, "mean_phonon_energy_meV": 23, "huang_rhys_factor": 17.6, "classical_barrier_to_nonradiative_capture_eV": 0.28, "emission_peak_if_radiative_eV": 0.68, "emission_width_at_300_K_eV": 0.36}}}, "DD-RSH-CAM": {"method": {"name": "DD-RSH-CAM supercell at one k-point, with the atoms relaxed from where r²SCAN+rVV10 left them after a search in PBEsol, and corrected for its size, with r²SCAN+rVV10's changes of energy in a larger supercell of 114 atoms at four k-points", "program": "Our DFT code, after the semilocal runs in VASP 6.6.1, with our own scripts for the search, the relaxations and the size correction", "known_error": "As it's run here, 20 levels of single donors were 0.15 eV from measured ones on average, or 50% of their mean depth, and mostly too deep. The tests of the method as it's run here weren't blind: the calculation, and our rules for which values count, were refined after results on those cases had been seen, though nothing was fitted to them. With an earlier build of VASP, no larger supercell and the atoms held, a blind test missed our pass mark on 17 donors, whose depths were 0.19 eV from measured ones on average (79% of the mean depth)."}, "values": {"host_band_gap_eV": 1.62, "stable_charges": [1, 0, -1], "transition_levels": [{"charges": "+1/0", "above_valence_band_eV": 1.13, "below_conduction_band_eV": 0.49}, {"charges": "0/-1", "above_valence_band_eV": 1.51, "below_conduction_band_eV": 0.11}], "capture_of_a_carrier": {"check_of_the_relaxation_energy": {"method": "r²SCAN+rVV10 in VASP, on its own structures, corrected for each cell's size", "in_the_first_supercell_at_one_k_point_eV": 0.33, "in_114_atoms_with_four_k_points_eV": 0.33}, "charge_before": 0, "captures": "hole", "zero_phonon_line_eV": 1.13, "relaxation_energy_eV": 0.41, "mean_phonon_energy_meV": 23, "huang_rhys_factor": 17.6, "classical_barrier_to_nonradiative_capture_eV": 0.31, "emission_peak_if_radiative_eV": 0.72, "emission_width_at_300_K_eV": 0.35}}}}, "agreement": "The functionals r²SCAN+rVV10, HSE06 and DD-RSH-CAM agree that this defect can turn positive (a donor level) or negative (an acceptor level), and that it is stable at a charge of +1, 0 and −1. A level counts here however deep it is, and needn't dope the crystal. Of the levels that can be compared, (+1/0) differs most: r²SCAN+rVV10, HSE06 and DD-RSH-CAM put it 75%, 69% and 70% of the way up their gaps, and differ by 6% of the gap. These results aren't independent: the hybrids start from r²SCAN+rVV10's structures and spins, or from each other's, and try no other charge, and r²SCAN+rVV10 takes HSE06's band edges.", "formation_energy_from_the_elements_in_mid_gap": {"about": "The guest comes from its element at 0 K, and any atom that it replaces returns to its own, so no compound limits their chemical potentials. The Fermi level is in the middle of HSE06's gap, and each method has its own lowest charge there. The elements have r²SCAN's structures and magnetic orders in each method, but for weak moments and moves worth under 0.05 eV, and any change that r²SCAN found in a larger supercell is added in each. Unless it's noted otherwise, the r²SCAN and rev-vdW-DF2 values are VASP's, shifted by our DFT code's difference from it on single points in r²SCAN. The HSE06 value comes from the same code and supercells as its levels, with no dispersion forces. The rev-vdW-DF2 value comes from single points in VASP on r²SCAN's structures and spins, at each charge within 0.5 eV of the lowest in r²SCAN. HSE06's and rev-vdW-DF2's formation energies haven't been checked against measurements.", "r²SCAN+rVV10": {"program": "VASP, shifted towards our DFT code", "charge": 1, "energy_eV": 1.13}, "HSE06": {"program": "our DFT code", "charge": 1, "energy_eV": 1.51, "by_charge_with_fermi_level_at_valence_band_top_eV": {"+1": 0.71, "0": 1.81, "−1": 3.29}}, "rev-vdW-DF2": {"program": "VASP, shifted towards our DFT code", "charge": 1, "energy_eV": 1.17}, "agreement": {"on_the_sign": "they agree", "spread_eV": 0.38, "spread_as_percent_of_the_mean_size": 30}}, "explaining_quantities": {"about": "These are for the first supercell, and the charges that came out stable, except those whose energy is only an estimate. Each functional relaxes from the last one's structure, and stops once it's predicted to gain under 8 meV more (16 in r²SCAN, after its first step), so distances may be a few hundredths of an Å off its own minimum, or still the last one's. One k-point can split bonds that should be equal, by as much as 6% for a soft centre in a narrow gap, and so a splitting of that size doesn't show a real distortion. A guest's move off its site may be false too. Orbitals are Kohn–Sham ones at the supercell's one k-point, which misses the band edges, and count from that functional's own valence-band top with no correction for the cell's charge, so they aren't transition levels. The nearest atoms needn't all be bonded.", "host_band_edges_on_r²SCAN+rVV10's_structure_with_the_mean_potentials_aligned": {"r²SCAN+rVV10": {"valence_band_top_eV": 0.0, "conduction_band_bottom_eV": 1.15}, "HSE06": {"valence_band_top_eV": -0.25, "conduction_band_bottom_eV": 1.33}}, "host_static_permittivity_in_r²SCAN_principal_values": [5.4, 13.3, 13.3], "r²SCAN+rVV10": {"moments_and_shares": "within VASP's atomic spheres", "nearest_atoms_of_the_replaced_atom_Å": {"W": [2.4, 2.41, 2.41]}, "by_charge": {"+1": {"no_atom_moved_in_this_functional": true, "nearest_atoms_Å": {"W": [2.45, 2.45, 2.46]}, "guest_off_its_site_Å": 0.05, "largest_move_of_a_host_atom_Å": 0.03, "the_cell's_moment_μB": 0, "highest_filled_orbital": {"eV": -0.41, "percent_on_the_guest": 0}, "lowest_empty_orbital": {"eV": 0.98, "percent_on_the_guest": 6}}, "0": {"no_atom_moved_in_this_functional": true, "nearest_atoms_Å": {"W": [2.46, 2.46, 2.79], "S": [3.05, 3.05]}, "guest_off_its_site_Å": 0.27, "largest_move_of_a_host_atom_Å": 0.13, "the_cell's_moment_μB": 1, "moment_on_the_guest_μB": 0.07, "highest_filled_orbital": {"eV": 0.76, "percent_on_the_guest": 9}, "lowest_empty_orbital": {"eV": 1.38, "percent_on_the_guest": 5}}, "-1": {"no_atom_moved_in_this_functional": true, "nearest_atoms_Å": {"W": [2.48, 2.49, 3.09], "S": [2.93, 2.94]}, "guest_off_its_site_Å": 0.52, "largest_move_of_a_host_atom_Å": 0.2, "the_cell's_moment_μB": 0, "highest_filled_orbital": {"eV": 1.07, "percent_on_the_guest": 7}, "lowest_empty_orbital": {"eV": 1.54, "percent_on_the_guest": 1}}}}, "HSE06": {"moments_and_shares": "Hirshfeld's and Voronoi's, in our DFT code", "nearest_atoms_of_the_replaced_atom_Å": {"W": [2.39, 2.4, 2.4]}, "by_charge": {"+1": {"no_atom_moved_in_this_functional": true, "nearest_atoms_Å": {"W": [2.44, 2.45, 2.45]}, "guest_off_its_site_Å": 0.05, "largest_move_of_a_host_atom_Å": 0.03, "the_cell's_moment_μB": 0, "highest_filled_orbital": {"eV": -0.46, "percent_on_the_guest": 0}, "lowest_empty_orbital": {"eV": 1.41, "percent_on_the_guest": 7}}, "0": {"nearest_atoms_Å": {"W": [2.46, 2.46, 2.82], "S": [3.04, 3.05]}, "guest_off_its_site_Å": 0.28, "largest_move_of_a_host_atom_Å": 0.15, "the_cell's_moment_μB": 1, "moment_on_the_guest_μB": 0.11, "highest_filled_orbital": {"eV": 0.51, "percent_on_the_guest": 12}, "lowest_empty_orbital": {"eV": 1.83, "percent_on_the_guest": 6}}, "-1": {"nearest_atoms_Å": {"W": [2.48, 2.49], "S": [2.93, 2.94]}, "guest_off_its_site_Å": 0.53, "largest_move_of_a_host_atom_Å": 0.22, "the_cell's_moment_μB": 0, "highest_filled_orbital": {"eV": 1.07, "percent_on_the_guest": 9}, "lowest_empty_orbital": {"eV": 2.01, "percent_on_the_guest": 1}}}}, "DD-RSH-CAM": {"moments_and_shares": "Hirshfeld's and Voronoi's, in our DFT code", "nearest_atoms_of_the_replaced_atom_Å": {"W": [2.39, 2.4, 2.4]}, "by_charge": {"+1": {"nearest_atoms_Å": {"W": [2.45, 2.45, 2.45]}, "guest_off_its_site_Å": 0.06, "largest_move_of_a_host_atom_Å": 0.03, "the_cell's_moment_μB": 0, "highest_filled_orbital": {"eV": -0.45, "percent_on_the_guest": 0}, "lowest_empty_orbital": {"eV": 1.47, "percent_on_the_guest": 7}}, "0": {"nearest_atoms_Å": {"W": [2.46, 2.46, 2.82], "S": [3.04, 3.05]}, "guest_off_its_site_Å": 0.28, "largest_move_of_a_host_atom_Å": 0.15, "the_cell's_moment_μB": 1, "moment_on_the_guest_μB": 0.11, "highest_filled_orbital": {"eV": 0.53, "percent_on_the_guest": 12}, "lowest_empty_orbital": {"eV": 1.87, "percent_on_the_guest": 6}}, "-1": {"nearest_atoms_Å": {"W": [2.48, 2.49], "S": [2.93, 2.94]}, "guest_off_its_site_Å": 0.53, "largest_move_of_a_host_atom_Å": 0.22, "the_cell's_moment_μB": 0, "highest_filled_orbital": {"eV": 1.07, "percent_on_the_guest": 9}, "lowest_empty_orbital": {"eV": 2.04, "percent_on_the_guest": 1}}}}}, "structure": {"host": {"relaxed_in": "r²SCAN+rVV10", "relaxed_by": "our DFT code", "cell": {"a": 3.17, "c": 12.494}, "sites": [["W", "2c", "1/3", "2/3", 0.25], ["S", "4f", "1/3", "2/3", 0.6249]], "starting_structure": "a measured one from the Crystallography Open Database"}, "defect_in_r²SCAN+rVV10": {"supercell_vectors_Å": [[9.511, 0.0, 0.0], [4.756, 8.237, 0.0], [0.0, 0.0, 12.494]], "the_16_nearest_atoms_from_the_guest_by_charge_Å": {"+1": [["W", -1.6, -0.92, 1.6], ["W", 1.61, -0.92, 1.6], ["W", 0.0, 1.86, 1.6], ["S", 0.0, 0.0, 3.13], ["S", 3.18, 0.0, 0.05], ["S", 1.59, -2.75, 0.04], ["S", 1.59, 2.75, 0.04], ["S", -3.18, 0.0, 0.05], ["S", -1.59, -2.75, 0.04], ["S", -1.59, 2.75, 0.04], ["S", -1.58, -0.91, -3.09], ["S", 1.59, -0.91, -3.09], ["S", 0.0, 1.83, -3.09], ["W", 0.01, -3.64, 1.61], ["W", -3.15, 1.83, 1.61], ["W", 3.17, 1.83, 1.61]], "0": [["W", -1.59, -0.74, 1.73], ["W", 1.6, -0.74, 1.72], ["W", 0.0, 2.09, 1.85], ["S", 1.59, -2.59, 0.18], ["S", -1.61, -2.59, 0.19], ["S", 3.18, 0.2, 0.19], ["S", -3.18, 0.2, 0.19], ["S", 0.0, 0.18, 3.26], ["S", 1.55, 2.92, 0.23], ["S", -1.57, 2.93, 0.22], ["S", 1.59, -0.72, -2.95], ["S", -1.59, -0.72, -2.95], ["S", 0.0, 2.02, -2.95], ["W", 0.0, -3.46, 1.76], ["W", -3.15, 2.03, 1.76], ["W", 3.16, 2.03, 1.77]], "-1": [["W", -1.53, -0.54, 1.88], ["W", 1.55, -0.52, 1.88], ["S", 1.61, -2.42, 0.38], ["S", -1.6, -2.44, 0.38], ["W", 0.01, 2.25, 2.12], ["S", -3.17, 0.39, 0.37], ["S", 3.18, 0.39, 0.37], ["S", -1.58, -0.54, -2.78], ["S", 1.6, -0.54, -2.78], ["S", -1.52, 3.07, 0.45], ["S", 1.54, 3.06, 0.44], ["S", 0.0, 0.35, 3.49], ["S", 0.01, 2.2, -2.77], ["W", 0.01, -3.29, 1.94], ["S", 0.01, -3.28, -2.77], ["W", -3.15, 2.22, 1.96]]}}}, "notes": {"on all the methods": ["Charges from +1 to −1 were calculated, in a supercell of 54 atoms whose images lie 9.5 Å apart. There, at one mean-value k-point, away from Γ, VASP relaxed 33 defect structures with PBEsol, and then, with r²SCAN+rVV10, the best at each charge that the defect held. A relaxation stops, often at its first step in the second functional, once it is predicted to gain under 4 meV more in the first or 8 meV in the second (16 after its first step), and that gain is counted. One that runs out of steps may have up to 50 meV left. The size correction (after Kumagai and Oba) uses a static permittivity of 5.4 to 13.3 by axis. That correction takes the crystal as uniform, and served for the search's comparisons of sites, structures and spins in PBEsol and r²SCAN+rVV10, and for relaxation energies. For the formation energies and levels it was then replaced, in each functional and supercell, by a like correction for a Gaussian charge in a stack of dielectric slabs, one for each layer, with 0.8 Å of vacuum between them and the same overall permittivities. That includes a dipole across the nearest gap between layers, whose size was matched to the far atoms' potentials. None of the tests against measurements used the slabs. Of the structures in PBEsol, 20 began from random distortions, at charges of +1, 0 and −1. Where PBEsol left other forms near the best there, the lowest few were relaxed in r²SCAN+rVV10 too. Last, four in PBEsol began from the best structure of a nearby charge. That stage found no clearly lower state that is counted.", "Each layer's mean position in its plane was held, since in a supercell one defect can make whole layers slide, as it couldn't in a large crystal.", "Only the nearest neighbours are listed, so longer bonds may be left out.", "Every value leaves out spin–orbit coupling, which in r²SCAN+rVV10 narrows the host's gap by 0.05 eV (4%).", "The host was relaxed with its symmetry kept. On a coarser k-mesh that both codes took, VASP's gap with the supercell's PAW files differs from our DFT code's in HSE06 by +0.033 eV (+2.1%), and in DD-RSH-CAM by +0.042 eV (+2.6%). The conduction-band bottom is set by our DFT code's gap, so depths below it from VASP's cells would change by as much against VASP's own.", "DD-RSH-CAM's share of exact exchange comes from the electronic permittivity in r²SCAN, and wasn't made self-consistent. Fitted to the screening in the random-phase approximation on r²SCAN's bands, its inverse range is 1.40 Å⁻¹.", "The search can still miss a lower structure. In 91 settled defects of a random sample, twelve further random starting structures at each charge that they held lowered the least energy at some Fermi level by over 0.1 eV in 11, in r²SCAN's first supercell. The median of those falls was 0.4 eV (17% of the gap), and the largest 1.9 eV. Counting unstable charges too, 27 of 424 states fell by over 0.1 eV. This record's values include no such further random structures.", "To scale any error here, 0.1 eV is 6.3% of this crystal's gap in HSE06. The tests and other runs of ours that the methods' notes cite mostly used earlier builds of the programs."], "on r²SCAN+rVV10": ["Aligned by the mean electrostatic potential, HSE06's valence-band top lies 0.25 eV below r²SCAN+rVV10's, and its conduction-band bottom 0.19 eV above r²SCAN+rVV10's, whose gap is 1.15 eV with the supercell's settings. Unless it is said below, a deep level stays put while those edges move, so its depth changes by that edge's shift.", "With r²SCAN+rVV10, VASP also relaxed the states that are stable or nearly so in a larger supercell, of 114 atoms whose images lie 13.8 Å apart, and corrected them likewise. That changed their energies by −0.01 eV at +1, 0.00 eV at 0, 0.00 eV at 0 with the electron trapped and −0.05 eV at −1. In that cell they and the perfect crystal were last relaxed with four k-points in place of one, which by itself changed their energies by up to 0.01 eV, except that a state with a trapped or a widely spread carrier kept one, and takes that change from a state without it. The results include those changes, while the structures and the relaxation that follows a capture are the first cell's. Any other charge takes the change of the nearest one that was repeated without a trapped carrier. Counting from the valence-band top, the first cell alone gave (+1/0) at 1.17 eV; (0/−1) at 1.56 eV.", "At a charge of +1, it has 3 W at 2.45 Å, where S had 3 W at 2.41 Å. At a charge of 0, with one unpaired electron and 63% of the atoms' spin on one W, it has 3 W at 2.46 to 2.79 Å, where S had 3 W at 2.41 Å, and lies 0.3 Å off the site. At a charge of −1, it has 2 W at 2.49 Å and 2 S at 2.94 Å, where S had 3 W at 2.41 Å (of which 1 W is now 3.09 Å away), and lies 0.5 Å off the site.", "At a charge of 0 the defect can capture a hole from the valence-band top, which frees 1.17 eV. The atoms then move, by 2.4 amu^½ Å in mass-weighted distance, and give 0.33 eV to phonons, so the emission peaks at 0.85 eV. By the forces that set off that motion, the phonons' mean energy is 24 meV, and so the Huang–Rhys factor is 14. That makes the band 0.21 eV wide at half its height in the cold, and 0.32 eV at 300 K. The two states' parabolas cross 0.55 eV up, which is the classical barrier to capture without light. Any error in HSE06's gap passes into these energies. Stiff modes rule the phonons' mean energy, so the Huang–Rhys factor is a lower bound. In our tests of an earlier version of this method in GaN, emission peaks were 0.15 to 0.9 eV too low, or 4 to 26% of its gap.", "Cl₂ is taken as no richer than at 1000 K and 1 bar, and all else is at 0 K.", "The level (0/−1) lies inside r²SCAN's own conduction band, and would leave the gap if it moved with that edge to HSE06's. The level (0/−1) lies so near the conduction-band bottom that the charge −1 may not be stable.", "The chemical potentials rest on energies at 0 K in r²SCAN+rVV10, by our DFT code, of the elements, the host and any competing phases, each relaxed within its symmetry and searched for lower magnetic states in small cells. Those phases were picked from lists of known and predicted crystals by earlier calculations and learned potentials' estimates, so one may have been missed. Unmeasured cells that seem to be only the host with a little of the guest weren't counted.", "The formation energy depends only on the difference between the two chemical potentials, and other pairs may give the same.", "The potentials depend on a compound of which our lists have no measured structure. If it isn't really so stable, the defect would usually cost less."], "on HSE06": ["Our DFT code then relaxed the perfect cell and four of the defect's structures in HSE06, on the same lattice but without dispersion forces. The perfect cell's atoms moved by up to 0.01 Å, which gained 0.04 eV, and the defect's structures were given the same moves beforehand. The valence-band top and the gap of 1.59 eV are HSE06's by our DFT code for the crystal's own cell, whose atoms were relaxed likewise, but on a k-mesh and with its symmetry kept. That widened the gap by 0.01 eV.", "At each structure's end our DFT code searched for a lower electronic state, with the net spin free. The atoms were held in that search, so it can miss a state that is lower only once they have moved. For the states that count it found none more than 0.03 eV lower.", "With r²SCAN+rVV10, VASP also relaxed the states that are stable or nearly so in a larger supercell, of 114 atoms whose images lie 13.8 Å apart, and corrected them likewise. That changed their energies by −0.01 eV at +1, 0.00 eV at 0 and −0.05 eV at −1. In that cell they and the perfect crystal were last relaxed with four k-points in place of one, which by itself changed their energies by up to 0.01 eV, except that a state with a trapped or a widely spread carrier kept one, and takes that change from a state without it. HSE06 wasn't run in that cell, and its energies at those charges are given the same changes. Any other charge takes the change of the nearest one that was repeated without a trapped carrier. Where its own electron is spread and not trapped, that state takes the change of the one without it.", "As the Fermi level rises through the gap, the defect's charge goes from +1 to 0, then −1. (+1/0) lies 1.09 eV above the valence-band top and 0.50 eV below the conduction-band bottom. (0/−1) lies 1.48 eV above the valence-band top and 0.11 eV below the conduction-band bottom.", "Counting from the valence-band top, the study from r²SCAN+rVV10's energies, in HSE06's gap of 1.58 eV on r²SCAN's structure, has (+1/0) at 1.17 eV; (0/−1) at 1.51 eV.", "At a charge of +1, it has 3 W at 2.45 Å, where S had 3 W at 2.40 Å. At a charge of 0, with one unpaired electron and 60% of the atoms' spin on one W, it has 3 W at 2.46 to 2.82 Å, where S had 3 W at 2.40 Å, and lies 0.3 Å off the site. At a charge of −1, it has 2 W at 2.49 Å and 2 S at 2.94 Å, where S had 3 W at 2.40 Å (of which 1 W is now 3.12 Å away), and lies 0.5 Å off the site.", "The defect's own relaxation in HSE06 gained 0.00 eV at +1, 0.01 eV at 0 and 0.01 eV at −1.", "At a charge of 0 the defect can capture a hole from the valence-band top, which frees 1.09 eV. The atoms then move, by 2.6 amu^½ Å in mass-weighted distance, and give 0.41 eV to phonons, so the emission peaks at 0.68 eV. By the forces that set off that motion, the phonons' mean energy is 23 meV, and so the Huang–Rhys factor is 18. That makes the band 0.23 eV wide at half its height in the cold, and 0.36 eV at 300 K. The two states' parabolas cross 0.28 eV up, which is the classical barrier to capture without light. Any error in HSE06's gap passes into these energies. Stiff modes rule the phonons' mean energy, so the Huang–Rhys factor is a lower bound. This hybrid's light, as it's calculated here, wasn't checked against measurement.", "The level (0/−1) lies so near the conduction-band bottom that the charge −1 may not be stable."], "on DD-RSH-CAM": ["Our DFT code then relaxed the perfect cell and four of the defect's structures in DD-RSH-CAM, on the same lattice but without dispersion forces. The perfect cell's atoms moved by up to 0.01 Å, which gained 0.03 eV, and the defect's structures were given the same moves beforehand. The valence-band top and the gap of 1.62 eV are DD-RSH-CAM's by our DFT code for the crystal's own cell, whose atoms were relaxed likewise, but on a k-mesh and with its symmetry kept. That widened the gap by 0.01 eV. DD-RSH-CAM's share of exact exchange falls from 100% at short range to 9% at long range, which is the inverse of the crystal's electronic permittivity, and is half way between at 0.3 Å. Where a band edge is made of d levels whose shell isn't full, DD-RSH-CAM's gap can be far too wide: by 1 to 3 eV in the monoxides from MnO to NiO (Liu et al., 2020, J. Phys.: Condens. Matter 32, 015502). In our tests it is 0.7 eV too wide in TiO₂, whose shell is empty, and in LiCoO₂, whose cobalt has no moment, it is 6.5 eV where HSE06 gives 4.2.", "At each structure's end our DFT code searched for a lower electronic state, with the net spin free. The atoms were held in that search, so it can miss a state that is lower only once they have moved. For the states that count it found none more than 0.03 eV lower.", "With r²SCAN+rVV10, VASP also relaxed the states that are stable or nearly so in a larger supercell, of 114 atoms whose images lie 13.8 Å apart, and corrected them likewise. That changed their energies by −0.01 eV at +1, 0.00 eV at 0 and −0.05 eV at −1. In that cell they and the perfect crystal were last relaxed with four k-points in place of one, which by itself changed their energies by up to 0.01 eV, except that a state with a trapped or a widely spread carrier kept one, and takes that change from a state without it. DD-RSH-CAM wasn't run in that cell, and its energies at those charges are given the same changes. Any other charge takes the change of the nearest one that was repeated without a trapped carrier. Where its own electron is spread and not trapped, that state takes the change of the one without it.", "As the Fermi level rises through the gap, the defect's charge goes from +1 to 0, then −1. (+1/0) lies 1.13 eV above the valence-band top and 0.49 eV below the conduction-band bottom. (0/−1) lies 1.51 eV above the valence-band top and 0.11 eV below the conduction-band bottom.", "Counting from the valence-band top, the study from r²SCAN+rVV10's energies, in HSE06's gap of 1.6 eV, has (+1/0) at 1.17 eV; (0/−1) at 1.51 eV. That puts (+1/0) 0.41 eV and (0/−1) 0.07 eV below HSE06's conduction-band bottom.", "At a charge of +1, it has 3 W at 2.45 Å, where S had 3 W at 2.40 Å. At a charge of 0, with one unpaired electron and 60% of the atoms' spin on one W, it has 3 W at 2.46 to 2.82 Å, where S had 3 W at 2.40 Å, and lies 0.3 Å off the site. At a charge of −1, it has 2 W at 2.49 Å and 2 S at 2.94 Å, where S had 3 W at 2.40 Å (of which 1 W is now 3.11 Å away), and lies 0.5 Å off the site.", "The defect's own relaxation in DD-RSH-CAM gained 0.00 eV at +1, 0.01 eV at 0 and 0.01 eV at −1.", "At a charge of 0 the defect can capture a hole from the valence-band top, which frees 1.13 eV. The atoms then move, by 2.6 amu^½ Å in mass-weighted distance, and give 0.41 eV to phonons, so the emission peaks at 0.72 eV. By the forces that set off that motion, the phonons' mean energy is 23 meV, and so the Huang–Rhys factor is 18. That makes the band 0.23 eV wide at half its height in the cold, and 0.35 eV at 300 K. The two states' parabolas cross 0.31 eV up, which is the classical barrier to capture without light. Any error in DD-RSH-CAM's gap passes into these energies. Stiff modes rule the phonons' mean energy, so the Huang–Rhys factor is a lower bound. This hybrid's light, as it's calculated here, wasn't checked against measurement.", "The level (0/−1) lies so near the conduction-band bottom that the charge −1 may not be stable."]}, "run_times": ["HSE06 single point, with a search for lower states, in our DFT code, 2 runs (54 atoms): 9 to 16 s each on one H200.", "HSE06 relaxation, with a search for lower states, in our DFT code, 5 runs (54 atoms): 12 to 22 s each on one H200.", "HSE06 band edges of the host in our DFT code, 2 runs (6 atoms): 7 to 10 s each on 16 vCPUs (AMD EPYC, Intel Xeon).", "HSE06 relaxation of the host's own cell in our DFT code (6 atoms): 15 s on 8 vCPUs (AMD EPYC).", "DD-RSH-CAM single point, with a search for lower states, in our DFT code, 2 runs (54 atoms): 11 to 24 s each on one H200.", "DD-RSH-CAM relaxation, with a search for lower states, in our DFT code, 5 runs (54 atoms): 16 to 41 s each on one H200.", "DD-RSH-CAM band edges of the host in our DFT code, 2 runs (6 atoms): 7 to 14 s each on 16 vCPUs (AMD EPYC, Intel Xeon).", "DD-RSH-CAM relaxation of the host's own cell in our DFT code (6 atoms): 13 s on 8 vCPUs (AMD EPYC).", "HSE06 single point of a reference in our DFT code, 2 runs (2 to 32 atoms): 5 to 67 s each on 8 vCPUs (AMD EPYC).", "r²SCAN+rVV10 single point, with a search for lower states, in our DFT code, 4 runs (54 atoms): 29 to 154 s each on 8 vCPUs (AMD EPYC, Intel Xeon).", "r²SCAN+rVV10 single point of a reference in our DFT code, 2 runs (2 to 32 atoms): 5 to 8 s each on 8 vCPUs (Intel Xeon).", "G₀W₀ of the host in our DFT code (6 atoms): 31 s on 16 vCPUs (Intel Xeon).", "G₀W₀ of a doped supercell in our DFT code, 2 runs (54 atoms): 69 to 81 s each on 16 vCPUs (Intel Xeon)."]}